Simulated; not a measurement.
{"formula": "Zr3Ni6Ga2", "space_group": "Im-3m", "property": "electric field gradients and quadrupole couplings", "method": {"name": "r²SCAN", "program": "our DFT code", "known_error": "In our tests on 74 crystals, 83 quadrupole couplings of various elements lay typically 10% from the measured ones, and within 25% four times in five, though small ones can be far off."}, "notes": ["The gradients are for atoms at rest. Vzz is the tensor's principal value of largest size. A coupling is the size of eQVzz/h, for the isotope's tabulated quadrupole moment Q (Stone, IAEA, INDC(NDS)-0833, 2021).", "The gradient at Ni is less sure than the known error says. In our repeats of gradients over 0.3 × 10²¹ V/m² that passed our other checks, our DFT code's and VASP's sizes differed by over a quarter at 17 of 48 sites of Ni and 12 of 44 of Ir, against 4% of all others."], "caution": "Some of these results are doubtful; see the notes after them.", "structure": {"cell": {"a": 8.53}, "sites": [["Zr", "12e", 0.28, 0, 0], ["Ni", "24h", 0, 0.3429, 0.3429], ["Ga", "8c", 0.25, 0.25, 0.25]], "relaxed_in": "r²SCAN", "starting_structure": "a calculated one from the Alexandria database"}, "values": {"sites": {"Zr": {"Vzz_1e21_V_per_m2": 0.12, "asymmetry": 0.0, "isotope": "91Zr", "quadrupole_coupling_size_MHz": 0.514, "highest_NQR_line_MHz": 0.154}, "Ni": {"Vzz_1e21_V_per_m2": 1.75, "asymmetry": 0.15, "isotope": "61Ni", "quadrupole_coupling_size_MHz": 6.87, "highest_NQR_line_MHz": 3.45}, "Ga": {"Vzz_1e21_V_per_m2": 2.87, "asymmetry": 0.0, "Vzz_axis": "along ⟨111⟩", "isotope": "69Ga", "quadrupole_coupling_size_MHz": 11.9, "highest_NQR_line_MHz": 5.93}}}, "ground_state": {"method": "r²SCAN", "program": "our DFT code", "energy_above_hull_meV_per_atom": 25, "magnetic_order": "none"}, "notes_on_the_results": {"notes": ["Among the atoms of Ga, Vzz lies along 4 different directions.", "By Löwdin's projections, Ga's p orbital along the axis of Vzz holds 0.98 electrons, and the two across it 0.93 each on average. These counts move charge from anions to cations, so they compare only between sites with like neighbours, and to about 0.03 electron. In our tests an imbalance of under 0.2 electron followed the gradient poorly.", "At Zr and Ni, a coarser mesh of k-points may change the gradient by up to a quarter, or by 0.04 × 10²¹ V/m² where it is small."]}, "run_times": {"this_property": ["Our DFT code, r²SCAN single point with electric field gradients (22 atoms, 9×9×9 k-mesh): 17 s on 16 vCPUs (Intel Xeon).", "Our DFT code, r²SCAN single point with electric field gradients (22 atoms, 7×7×7 k-mesh): 41 s on 4 vCPUs (Intel Xeon).", "Our DFT code, r²SCAN single point (22 atoms, 7×7×7 k-mesh): 70 s on 4 vCPUs (Intel Xeon).", "Together these used 12 vCPU-minutes."]}}